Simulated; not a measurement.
{"formula": "CePO4", "space_group": "P2_1/c", "property": "relaxed structure and ground state", "method": {"name": "r²SCANh", "program": "dft", "in_general": "The crystal is relaxed with density functional theory in a plane-wave PAW code, using r²SCANh, a hybrid of r²SCAN with a tenth of exact exchange, with spin. DFT starts from a learned potential's guess (PET-MAD or PET-OMat) where that lies near the starting structure, and from the starting structure too where the guess goes far. A few collinear magnetic orders are tried wherever a moment survives, and the relaxation keeps the starting symmetry unless such an order lowers it. All this is at 0 K, for perfectly ordered crystals, without zero-point energy, spin–orbit coupling, a Hubbard U or long-range dispersion forces. Here r²SCAN relaxes each crystal first and searches its magnetic orders. r²SCANh then relaxes it again on a coarser k-mesh, and its energy is corrected to the usual mesh by the change that r²SCAN shows between the two. That leaves an error of about 2 meV per atom in an insulator, and up to 20 in a metal. Where both functionals give a crystal no moments and a gap of over 0.15 eV, and r²SCAN shows that the coarser mesh displaces its structure, that is corrected in the same way.", "caveats": ["Elemental Ce has several states of the f electrons in r²SCANh, and we haven't checked that the lowest is found. So a formation energy is less sure than usual."]}, "notes": ["Ce's 4f electrons are in the valence. Functionals often place such levels poorly, and we haven't tested r²SCANh on them.", "Elemental Ce has several states of the f electrons in r²SCANh, and we haven't checked that the lowest is found. So a formation energy is less sure than usual."], "values": {"volume_Å3_per_atom": 12.53, "density_g_per_cm3": 5.19, "formation_energy_eV_per_atom": -3.334, "band_gap_eV": 2.97, "least_direct_gap_eV": 2.97, "magnetic_order": "ferromagnetic", "net_spin_moment_μB_per_formula_unit": 1.0, "largest_atomic_spin_moment_μB": 0.96}, "structure": {"cell": {"a": 6.465, "b": 7.033, "c": 8.204, "beta": 126.27}, "sites": [["Ce", "4e", 0.1844, 0.1592, 0.2847], ["P", "4e", 0.3066, 0.663, 0.1946], ["O", "4e", 0.1157, 0.6694, 0.6174], ["O", "4e", 0.1925, 0.5065, 0.2494], ["O", "4e", 0.3315, 0.6057, 0.0263], ["O", "4e", 0.4191, 0.214, 0.1286]], "relaxed_in": "r²SCANh", "starting_structure": "a measured one from the Crystallography Open Database", "before_relaxation": {"space_group": "P2_1/c", "cell": {"a": 6.465, "b": 7.016, "c": 8.215, "beta": 126.52}, "sites": [["Ce", "4e", 0.1817, 0.1591, 0.2818], ["P", "4e", 0.3077, 0.6635, 0.1953], ["O", "4e", 0.1171, 0.668, 0.6189], ["O", "4e", 0.195, 0.5055, 0.2492], ["O", "4e", 0.3297, 0.6054, 0.0255], ["O", "4e", 0.416, 0.2164, 0.1268]]}}, "measured": ["Measured at an unlisted temperature: a = 6.465 Å, b = 7.016 Å, c = 8.215 Å and β = 126.52° (Ni et al., American Mineralogist 80, 21, 1995; COD 9001648). The relaxed volume is 0.4% larger. In the measured cell, the relaxed fractional coordinates put every atom within 0.03 Å of its measured place."], "notes_on_the_results": {"notes": ["Relaxed CePO₄: space group P2_1/c, 24 atoms in the primitive cell, 12.53 Å³ per atom, 5.19 g/cm³", "Neighbours: Ce has 9 O at 2.45 to 2.78 Å [1 more O at 3.21 Å]. P has 4 O (2 at 1.53, 1 at 1.54 and 1 at 1.55 Å). O1 has 1 P at 1.55 Å and 3 Ce (1 at 2.59, 1 at 2.66 and 1 at 2.78 Å). O2 has 1 P at 1.53 Å and 2 Ce at 2.46 and 2.52 Å. O3 has 1 P at 1.54 Å and 2 Ce at 2.46 and 2.57 Å. O4 has 1 P at 1.53 Å and 2 Ce at 2.45 and 2.53 Å.", "Formation energy: −3.334 eV per atom, from double hcp Ce (space group P6_3/mmc, ferrimagnetic in the lowest state that our search found in r²SCANh; r²SCANh puts this form 228 meV per atom lower than fcc Ce), black P (space group Cmce; measured enthalpies usually start from red P or else from white P, which lies higher) and O₂ molecules.", "Magnetism: undecided, since r²SCANh can't rank its best parallel and opposed orders. The results here are for the one that is ferromagnetic, with a net moment of 1.00 μB per formula unit (μ₀M = 0.155 T). The moments within atomic spheres, whose radii are about 0.4 of each atom's shortest bond and so grow with it, are Ce 0.96 μB. r²SCAN searched the magnetic orders from 14 collinear starts, and its best with opposed spins was then relaxed in r²SCANh too. In r²SCANh that lies within 0.1 meV per Ce of parallel spins, which is too little to rank them. r²SCAN favours opposed spins, so an order that wasn't run in r²SCANh may lie lower than either. So that difference isn't given as the energy between orders. In r²SCAN itself, the best order with opposed spins lies 1.2 meV per Ce below parallel spins.", "r²SCAN had relaxed the crystal to 12.59 Å³ per atom.", "Band gap (r²SCANh): 2.97 eV, direct, at the zone-boundary point k = (0.5, 0, 0). Both edges belong to the majority spin. On this structure r²SCAN's gap is 0.95 eV, and direct. Here k is in the reciprocal axes of the conventional cell."]}, "run_times": {"this_calculation": ["The learned potential PET-MAD, first guess at the structure, which DFT may not use (24 atoms): 14 s on 4 vCPUs (AMD EPYC).", "r²SCAN single point, 23 runs (spin-polarised): from 18 s (24 atoms, 40 k-points, light settings) to 17 min (24 atoms, 126 k-points) on 16 vCPUs, summing to 61 min.", "r²SCAN single point, 2 runs (24 atoms): 53 s (40 k-points, light settings) and 3.8 min (24 k-points, spin-polarised) on 4 vCPUs (Intel Xeon).", "r²SCAN relaxation, with its SCF unconverged (24 atoms, 60 k-points, spin-polarised): 1.7 min on 16 vCPUs (AMD EPYC).", "r²SCAN relaxation (24 atoms, 60 k-points, spin-polarised, 7 steps): 6.3 min on 16 vCPUs (AMD EPYC).", "r²SCAN single point, with its SCF unconverged (24 atoms, 126 k-points, spin-polarised): 13 min on 16 vCPUs (Intel Xeon).", "r²SCANh single point, 3 runs (24 atoms, 24 k-points, spin-polarised): 5.1 to 11 min each on 16 vCPUs (AMD EPYC), summing to 25 min.", "r²SCANh single point, 2 runs (48 atoms, 12 k-points, spin-polarised): 15 to 21 min each on 32 vCPUs.", "PBEsol+U single point, 4 runs (spin-polarised): from 22 s (24 atoms, 8 k-points) to 3.9 min (48 atoms, 4 k-points) on 4 vCPUs (AMD EPYC), summing to 7.0 min.", "PBEsol+U search for the lowest filling of the orbitals, 2 runs (spin-polarised, light settings): 99 s (24 atoms, 8 k-points) and 8.4 min (48 atoms, 4 k-points) on 4 vCPUs (AMD EPYC).", "r²SCANh relaxation (24 atoms, 24 k-points, spin-polarised, 5 steps): 30 min on 16 vCPUs (AMD EPYC).", "r²SCANh relaxation (48 atoms, 12 k-points, spin-polarised, 5 steps): 56 min on 32 vCPUs (Intel Xeon).", "r²SCAN single point with band energies, 2 runs (24 atoms, 126 k-points, spin-polarised): 2.3 min (bands at 42 k-points) and 3.2 min (bands at 163 k-points) on 16 vCPUs (AMD EPYC).", "r²SCANh single point with band energies (24 atoms, 24 k-points, bands at 2 k-points, spin-polarised): 15 min on 16 vCPUs (Intel Xeon).", "Together these used 93 vCPU-hours."]}}